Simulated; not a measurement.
{"formula": "Nb2Ga5", "space_group": "P4/mbm", "property": "optical response and colour of a metal", "method": {"name": "r²SCAN", "program": "dft", "known_error": "In our tests on 21 metals, its reflectance near 633 nm missed the measured one by 4 percentage points in the median, but by 19 to 28 in copper, TiN and AuAl₂, and in an earlier test by 38 in VN."}, "notes": ["The spectrum is that of independent particles, without local fields or spin–orbit coupling. The free electrons' damping isn't calculated, but taken as 0.1 eV. The transitions between bands are smeared by 0.1 eV, and their lifetimes, which would smooth peaks and dips, are left out.", "A reflectance is a flat surface's at normal incidence, and the colour is that of its mirror reflection in daylight. They and ε are means over polarisations. The film is free-standing and has that mean ε, and the sunlight is AM1.5G. The sphere is far smaller than the wavelength, and a value for a range is a mean over photon energy.", "The lowest plasmon is taken as the first energy at which ε₁ rises through zero with an ε₂ under 2, or under 5 if that zero is sharp. The strongest peak of energy loss can lie far higher. Over 8 eV ε₁ often grazes zero, so the plasmon can be many eV wide, and another zero could have counted. Its energy hasn't been tested against measurement."], "structure": {"cell": {"a": 9.219, "c": 2.804}, "sites": [["Nb", "4g", 0.1811, 0.6811, 0], ["Ga", "2c", 0, 0.5, 0.5], ["Ga", "8j", 0.0592, 0.2076, 0.5]], "relaxed_in": "r²SCAN", "starting_structure": "a calculated one, made by putting other elements into a structure from the Materials Project or the Crystallography Open Database and relaxing it with the learned potential PET-OMat"}, "values": {"unscreened_plasma_energy_of_free_electrons_eV": 3.14, "least_unscreened_plasma_energy_over_polarisations_eV": 2.98, "polarisation_of_plasmon_and_onset": "along c", "lowest_plasmon_eV": 16.61, "interband_onset_eV": null, "reflectance_percent": {"450 nm": 51, "550 nm": 53, "633 nm": 56, "650 nm": 56}, "permittivity_at_633_nm": {"ε1": 2.1, "ε2": 25}, "interband_ε2": {"0.5 eV": 38, "0.75 eV": 44, "1 eV": 41, "1.25 eV": 37, "1.5 eV": 29, "2 eV": 24, "3 eV": 17, "5 eV": 13}, "colour_CIELAB": {"L*": 78, "a*": 2, "b*": 2, "C*": 2}, "sunlight_absorbed_by_an_opaque_piece_percent": 44, "daylight_through_a_10_nm_film_percent": 21, "width_of_hyperbolic_range_eV": 0.0, "absorption_of_a_small_sphere_in_water_um2_per_um3": {"400 to 700 nm": 12, "700 to 1350 nm": 3.9}, "mean_interband_ε2_from_800_to_2500_nm": 38}, "ground_state": {"method": "r²SCAN", "program": "dft", "energy_above_hull_meV_per_atom": 51, "magnetic_order": "none"}, "notes_on_the_results": {"notes": ["The free electrons' plasma energy is 3.14 eV (3.0 across c and 3.4 along c). The plasmon is given for light polarised along c, where the crystal conducts best. That polarisation's ε₁ first rises through zero at 0.57 eV, but with an ε₂ of 46 that is too damped to count as a plasmon. The lowest zero that is sharp, or has little loss, is the plasmon at 16.61 eV.", "Up to 8 eV, the mean ε₂ of the transitions between bands has a local peak of 46 at 0.8 eV. For light polarised along c, the ε₂ of the transitions between bands is already over 1 at 0.3 eV, the lowest energy that is looked at, so no onset is given. A clear window, in which it stays under 1 just above the plasmon, is looked for only where the plasmon lies under 5 eV.", "At 633 nm, by axis, ε is −0.79 + 27i across c and 7.9 + 20i along c. Depending on the polarisation, it reflects 59% across c and 49% along c, a contrast of 10 points.", "The absorption of a small sphere of it in water has no strong, clear peak between 0.5 and 5 eV, but rises to 41 μm² per μm³ by 5 eV. The sphere's plasmon needs ε₁ near −3.5 and a small ε₂.", "From 3.43 eV to 4.21 eV, ε₁ is negative for one polarisation and positive for another, and that is the widest of several such stretches. But to count as hyperbolic it has to be larger in size than ε₂ in both, and no such range is 0.05 eV wide. Within that stretch it comes nearest at 3.64 eV, where ε is −2.0 + 14i across c and 9.0 + 21i along c."]}, "run_times": {"this_property": ["r²SCAN single point with independent-particle optics (14 atoms, 256 k-points, 183 bands, k·p interpolation between the k-points): 2.5 min on 4 vCPUs (AMD EPYC)."]}}